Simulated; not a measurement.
{"formula": "Cs2NaErF6", "space_group": "Fm-3m", "property": "refractive index and optical absorption", "method": {"name": "r²SCAN by independent particles, moved to HSE06's gap, without excitons, local fields, phonons or spin–orbit coupling", "program": "our DFT code"}, "notes": ["The 4f electrons of Er are held in the core, so every transition from or to them is missing, and the real crystal can absorb light below these onsets.", "The onsets rest on HSE06's gap, which is too narrow in such halides, and leave out excitons, which lower a real edge and so take back part of that error. In our tests on five, that gap lay from 1.5 eV under the measured edge of absorption to 0.3 above it.", "The remaining notes are on the crystal's structure and ground state.", "Er is calculated as trivalent, with its 4f electrons held in the core, so their moment and levels are left out. Its PAW file is pslibrary's, regenerated with an added f projector that was set by agreement with VASP.", "The gap in r²SCAN is usually too narrow, but the 4f levels that are left out, above all Pr's and Tb's, can really lie inside a wide gap, and make the real one narrower still."], "structure": {"cell": {"a": 8.986}, "sites": [["Cs", "8c", 0.25, 0.25, 0.25], ["Na", "4a", 0, 0, 0], ["Er", "4b", 0.5, 0.5, 0.5], ["F", "24e", 0.2608, 0, 0]], "relaxed_in": "r²SCAN", "starting_structure": "a calculated one from the Materials Project"}, "values": {"refractive_index_at_long_wavelengths": 1.5, "electronic_permittivity": 2.25, "refractive_index_at_589_nm": 1.51, "abbe_number": 90, "onset_of_direct_absorption_at_1_per_μm_eV": 9.33, "onset_above_band_gap_eV": 0.03, "onset_of_direct_absorption_at_10_per_μm_eV": 10.11, "direct_absorption_at_589_nm_per_μm": 0, "efficiency_of_an_ideal_solar_cell_0.5_μm_thick_by_direct_absorption_percent": 0.0}, "ground_state": {"method": "r²SCAN", "program": "our DFT code", "energy_above_hull_meV_per_atom": 0, "magnetic_order_without_4f_moments": "none"}, "notes_on_the_results": {"notes": ["Every transition is moved up by 1.21 eV, which makes the least direct gap 9.30 eV, as in HSE06. That is also its band gap.", "The transition across r²SCAN's least direct gap, at Γ, is allowed: its Kane energy 2|p|²/m is 8.10 eV, as a mean over polarisations. That is summed over the 6 transitions within about 0.03 eV of the lowest.", "Up to 16 eV, the mean ε₂, smoothed, has peaks of 4.6 at 11.1 eV and 4.7 at 15.4 eV."], "on_the_method": {"known_error": "We have no test with 4f electrons held in the core, and in our tests on 54 other crystals with direct gaps over 1.2 eV, it missed the refractive index measured below the gap by 3% on average."}}, "run_times": {"this_property": ["Our DFT code, HSE06 single point with band energies (10 atoms, 3×3×3 k-mesh, bands at 3 k-points): 16 s on 16 vCPUs (AMD EPYC).", "Our DFT code, r²SCAN single point with independent-particle optics, 2 runs (10 atoms, 5×5×5 k-mesh): 7 s (1 k-point for the optics, 34 empty bands) and 57 s (50 empty bands) on 4 vCPUs (AMD EPYC).", "Together these used 8.5 vCPU-minutes."]}}